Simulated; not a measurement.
{"formula": "CaMg2Cl6·12H2O", "space_group": "R-3", "property": "effective masses", "method": {"name": "r²SCAN+rVV10 without spin–orbit coupling or phonons, as the bare bands' conductivity masses, averaged over each edge's carriers at 300 K", "program": "The DFT code and BoltzTraP2 26.3.1"}, "notes": ["A carrier's mass is the harmonic mean over directions.", "The distance to the next band is the least at one k-point, among the states within 0.1 eV of the edge.", "The remaining notes are on the crystal's structure and ground state.", "In a crystal of molecules, the gap in r²SCAN+rVV10 was typically 35 to 45% narrower than by G₀W₀ in our tests."], "caution": "Some of these results are doubtful; see the notes after them.", "values": {"electron_mass_mₑ": 0.46, "electron_masses_by_direction_mₑ": {"in the ab plane": 0.46, "along c": 0.48}, "electron_density_of_states_mass_mₑ": 0.46, "effective_density_of_conduction_states_at_300_K_per_cm3": 7.7e+18, "conduction_bottom_at": "Γ", "distance_to_the_next_conduction_band_eV": 1.37, "hole_mass_mₑ": 21, "hole_masses_by_direction_mₑ": {"in the ab plane": 17, "along c": 50}, "hole_density_of_states_mass_mₑ": 24, "effective_density_of_valence_states_at_300_K_per_cm3": 2.9e+21, "valence_top_at": "Γ", "distance_to_the_next_valence_band_eV": 0.0}, "structure": {"cell": {"a": 9.974, "c": 17.177}, "sites": [["Ca", "3a", 0, 0, 0], ["Mg", "6c", 0, 0, 0.324], ["O", "18f", 0.0659, 0.1937, 0.3902], ["O", "18f", 0.0747, 0.1915, 0.7457], ["H", "18f", 0.0033, 0.7785, 0.5843], ["H", "18f", 0.0326, 0.1843, 0.7979], ["H", "18f", 0.0482, 0.5574, 0.4111], ["H", "18f", 0.0902, 0.8297, 0.4084], ["Cl", "18f", 0.0735, 0.8232, 0.0939]], "relaxed_in": "r²SCAN+rVV10", "starting_structure": "a measured one from the Crystallography Open Database"}, "ground_state": {"method": "r²SCAN+rVV10", "program": "dft", "energy_above_hull_meV_per_atom": 5, "magnetic_order": "none"}, "notes_on_the_results": {"notes": ["Two bands meet at the valence top, to within 5 meV."], "on_the_method": {"known_error": "We have no test on crystals of molecules or on bands as narrow as its holes', whose masses depend strongly on the functional, and whose real carriers often hop as small polarons."}}, "run_times": {"this_property": ["r²SCAN+rVV10 single point with band energies, 6 runs (45 atoms, 3×3×3 k-mesh): from 6 s (bands at 1 k-point) to 40 s (bands at 320 k-points) on 16 vCPUs (AMD EPYC), summing to 2.3 min.", "BoltzTraP2, band interpolation and Boltzmann transport (45 atoms, 12 bands, 217 irreducible k-points): 5 s on 4 vCPUs (AMD EPYC).", "Together these used 38 vCPU-minutes."]}}